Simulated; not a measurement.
{"formula": "CoSbS3", "space_group": "Pnma", "property": "self-trapping of a carrier as a small polaron", "of": {"carrier": "hole"}, "method": {"name": "r²SCAN supercell at one k-point, searched from several distortions in PBEsol, with the carrier's self-interaction avoided by taking its energy from an orbital of the distorted, neutral cell and its forces from a run with a twentieth of it", "program": "VASP 6.6.1, with our DFT code for the permittivities", "known_error": "In 34 cases in oxides and halides, of which only three were free holes, it agreed with measurement on whether a carrier traps itself."}, "notes": ["Only a few of the crystal's bonds and sites were distorted, so a trap elsewhere isn't ruled out.", "The values leave out spin–orbit coupling."], "caution": "The crystal's structure or ground state is in some doubt; see the notes after the results.", "structure": {"cell": {"a": 8.502, "b": 3.537, "c": 12.551}, "sites": [["Co", "4c", 0.1565, 0.25, 0.0463], ["Sb", "4c", 0.0191, 0.25, 0.6653], ["S", "4c", 0.1831, 0.25, 0.4925], ["S", "4c", 0.2813, 0.25, 0.2067], ["S", "4c", 0.4991, 0.25, 0.5969]], "relaxed_in": "r²SCAN", "starting_structure": "a calculated one from the Alexandria database"}, "values": {"trapping_energy_eV": 0.0}, "ground_state": {"method": "r²SCAN", "program": "our DFT code", "energy_above_hull_meV_per_atom": 36, "magnetic_order": "none"}, "notes_on_the_results": {"notes": ["The supercell has 80 atoms, and its images lie 11.1 Å apart. In that cell, at one mean-value k-point, away from Γ, VASP relaxed eight starting distortions with PBEsol, in which none bound the hole, and then the likeliest of them with r²SCAN. In r²SCAN, at that k-point, the undistorted cell's highest filled orbital is 48% on S, 37% on Co and 15% on Sb, counting only what lies within spheres about the atoms.", "No self-trapped hole was found. From the likeliest starting structure it spread too far to count as localised in both functionals, even when the forces that it exerts on the atoms were artificially increased. So the trapping energy is given as 0. A large polaron, wider than the cell, isn't ruled out.", "A starting distortion around a single atom was calculated for Co, S and Sb. Co is kept low-spin, though a hole may really make it high-spin.", "The remaining notes are on the crystal's structure and ground state.", "In r²SCAN, a gap as narrow as this crystal's is often half the real one, or less."]}, "run_times": {"this_property": ["Our DFT code, r²SCAN single point (20 atoms, 32 k-points): 16 s on 4 vCPUs (Intel Xeon).", "Our DFT code, r²SCAN single point (20 atoms, 165 k-points): 17 s on 16 vCPUs (Intel Xeon).", "Our DFT code, r²SCAN DFPT Γ-point phonons, permittivity and Born charges with their ground state (20 atoms, 60 k-points, further k-points of its own for the field's response): 5.7 min on 16 vCPUs (Intel Xeon).", "Our DFT code, r²SCAN DFPT Γ-point phonons with their ground state (20 atoms, 240 k-points): 4.7 min on 16 vCPUs (Intel Xeon)."]}}